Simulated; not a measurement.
{"series": "Capture at the levels of Al_Si–V_Si in 4H-SiC", "what_changes": "the charge", "about": "These values are gathered from the members' own records, and the series may have further members that aren't given here. A pair of members is compared in the methods that have both. The methods disagree on it if two put it in opposite orders, each by more than any stated margin, and it's otherwise too close to tell if one is within that margin. Signs are counted likewise. A percentage is null where the mean size is within the margin. Agreement between methods doesn't show that they're right.", "quantities": [{"quantity": "the level above the valence band, in eV", "methods_and_checks": ["DFT, in supercells of 120 to 224 sites, with the screened hybrid HSE06, r²SCAN with 1/ε∞ of exact exchange (DD-r²SCAN), the middle-range hybrid HISS and plain r²SCAN. Each has its own band edges and its own curves, along the line between the two charges' minima. A small v is a vacancy. HSE06's levels passed their lab check, missing 55 measured ones, mostly in Si, Ge and GaN, by 0.13 eV on average (10% of the gap), while HISS's and r²SCAN's failed it. HSE06's differences within a host missed by 0.14 eV, nearly their own mean size, its only three in oxides were about 0.4 eV too shallow, and no gate oxide or silicon nitride was checked."], "members": [{"member": "(0/-1)", "note": "It lies on the hexagonal site of Si and the quasi-cubic site of Si.", "HSE06": 1.54, "DD-r²SCAN": 1.67, "HISS": 1.5, "r²SCAN": 1.44}, {"member": "(-1/-2)", "note": "It lies on the hexagonal site of Si and the quasi-cubic site of Si. Its own record has further notes.", "HSE06": 2.56, "DD-r²SCAN": 2.64, "HISS": 2.59, "r²SCAN": 2.35}], "agreement": {"margin": 0.03, "all methods": {"on_each_member's_sign": {"disagree": 0}, "on_each_pair's_order": {"disagree": 0}}, "DD-r²SCAN against HSE06": {"on_each_member's_sign": {"disagree": 0}, "on_each_pair's_order": {"disagree": 0}, "mean_difference": 0.105, "mean_absolute_difference_as_percent_of_the_mean_size": 5.1, "mean_absolute_difference_in_changes_between_members_as_percent_of_their_mean_size": 4.9}, "HISS against HSE06": {"on_each_member's_sign": {"disagree": 0}, "on_each_pair's_order": {"disagree": 0}, "mean_difference": -0.005, "mean_absolute_difference_as_percent_of_the_mean_size": 1.7, "mean_absolute_difference_in_changes_between_members_as_percent_of_their_mean_size": 6.9}, "r²SCAN against HSE06": {"on_each_member's_sign": {"disagree": 0}, "on_each_pair's_order": {"disagree": 0}, "mean_difference": -0.155, "mean_absolute_difference_as_percent_of_the_mean_size": 7.6, "mean_absolute_difference_in_changes_between_members_as_percent_of_their_mean_size": 10.8}}}, {"quantity": "the mean of the two charges' relaxation energies, in eV", "methods_and_checks": ["DFT, in supercells of 120 to 224 sites, with the screened hybrid HSE06, r²SCAN with 1/ε∞ of exact exchange (DD-r²SCAN), the middle-range hybrid HISS and plain r²SCAN. Each has its own band edges and its own curves, along the line between the two charges' minima. A small v is a vacancy. These missed their lab check: 20 in HSE06, mostly in GaN, were too large by 0.17 eV on average (53% of their mean), as an offset and not a factor, though changes within a host were good to 28%."], "members": [{"member": "(0/-1)", "note": "It lies on the hexagonal site of Si and the quasi-cubic site of Si.", "HSE06": 0.36, "DD-r²SCAN": 0.36, "HISS": 0.4, "r²SCAN": 0.32}, {"member": "(-1/-2)", "note": "It lies on the hexagonal site of Si and the quasi-cubic site of Si. Its own record has further notes.", "HSE06": 0.4, "DD-r²SCAN": 0.4, "HISS": 0.46, "r²SCAN": 0.34}], "agreement": {"margin": 0.03, "all methods": {"on_each_member's_sign": {"disagree": 0}, "on_each_pair's_order": {"agree": 0, "disagree": 0}}, "DD-r²SCAN against HSE06": {"on_each_member's_sign": {"disagree": 0}, "on_each_pair's_order": {"disagree": 0}, "mean_difference": 0.0, "mean_absolute_difference_as_percent_of_the_mean_size": 0.0, "mean_absolute_difference_in_changes_between_members_as_percent_of_their_mean_size": 0.0}, "HISS against HSE06": {"on_each_member's_sign": {"disagree": 0}, "on_each_pair's_order": {"disagree": 0}, "mean_difference": 0.05, "mean_absolute_difference_as_percent_of_the_mean_size": 13.2, "mean_absolute_difference_in_changes_between_members_as_percent_of_their_mean_size": 50.0}, "r²SCAN against HSE06": {"on_each_member's_sign": {"disagree": 0}, "on_each_pair's_order": {"agree": 0, "disagree": 0}, "mean_difference": -0.05, "mean_absolute_difference_as_percent_of_the_mean_size": 13.2, "mean_absolute_difference_in_changes_between_members_as_percent_of_their_mean_size": 50.0}}}, {"quantity": "the classical barrier to capturing an electron, in eV, where the level is in the gap and the curves give one under 2.5", "methods_and_checks": ["DFT, in supercells of 120 to 224 sites, with the screened hybrid HSE06, r²SCAN with 1/ε∞ of exact exchange (DD-r²SCAN), the middle-range hybrid HISS and plain r²SCAN. Each has its own band edges and its own curves, along the line between the two charges' minima. A small v is a vacancy. These missed their lab check: half of 16 in HSE06 were 0.12 to 2.3 eV where the measured activation energy is under 0.09, so a high one doesn't show that the real capture is slow."], "members": [{"member": "(0/-1)", "note": "It lies on the hexagonal site of Si and the quasi-cubic site of Si."}, {"member": "(-1/-2)", "note": "It lies on the hexagonal site of Si and the quasi-cubic site of Si. Its own record has further notes.", "HSE06": 0.02, "r²SCAN": 0.01}]}]}